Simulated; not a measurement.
{"formula": "Mg2CoN2", "space_group": "C2/m", "property": "relaxed structure and formation energy", "method": {"name": "r²SCAN", "program": "dft", "known_error": "On compounds other than oxides and halides in our tests, it missed measured formation enthalpies by 0.06 eV per atom and volumes by 1.6% on average. Its competing phases and elements may have used any of our builds. Put on one zero, their energies agreed within 0.13 meV per atom in nine of ten, but about one magnetic run in fifty ended in another state."}, "notes": ["A learned potential took the relaxation's first steps, and DFT finished it. No distortion of lower symmetry was looked for, except any that an order of spins or orbitals brings, so the crystal may be unstable against one.", "The hull is built from a list of measured and predicted phases of these elements, in the same method. Most of those were relaxed by a learned potential and then loosely by DFT, which in a few left the potential's cell as it was.", "In our tests the cohesive energies of 22 transition metals missed by 0.4 eV per atom on average, and a compound carries its elements' errors in proportion.", "A label such as Mg1 counts that element's sites, in the structure's order.", "The relaxed crystal is itself among the listed phases, one from the Materials Project.", "Its gap is called direct or indirect in the zone of the magnetic cell, which is twice as large as the crystal's primitive cell and folds its bands.", "r²SCAN can choose the wrong magnetic order, or give one to a crystal that really has none.", "r²SCAN puts the magnetic metals Cr, Fe and Co too low in energy beside many of their compounds, so this crystal's energy above the hull may be too high."], "caution": "Some of these results are doubtful; see the notes after them.", "values": {"formation_energy_eV_per_atom": -0.558, "energy_above_hull_meV_per_atom": 59, "cohesive_energy_eV_per_atom": 4.1, "band_gap_eV": 1.22, "gap_is_direct": false, "least_direct_gap_eV": 1.26, "density_g_per_cm3": 3.83, "volume_Å3_per_atom": 11.77, "magnetic_order": "antiferromagnetic", "kind_of_order_is_decided_in_this_method": true, "net_moment_μB_per_formula_unit": 0.0, "dimensions_of_bonding": 3, "is_polar": false, "nearest_neighbours_Å": {"Co–N": 1.8, "Mg–N": 2.1}, "neighbours": {"Mg1": "4 N (1 at 2.10, 2 at 2.13 and 1 at 2.20 Å) [MgN₄, with angles of 93, 97, 98 and 164°]", "Mg2": "5 N at 2.12 to 2.43 Å [MgN₅ square pyramid]", "Co": "3 N (1 at 1.80, 1 at 1.83 and 1 at 2.03 Å) and 1 Co at 2.38 Å [CoN₃, flat, with angles of 103, 106 and 151°]", "N1": "1 Co at 1.83 Å and 5 Mg at 2.10 to 2.26 Å", "N2": "2 Co at 1.80 and 2.03 Å and 4 Mg (2 at 2.13, 1 at 2.17 and 1 at 2.43 Å)"}, "shortest_distances_of_other_pairs_Å": {"Mg–Co": 2.75, "Mg–Mg": 2.82}, "lowest_mixture_of_other_formulas": [{"formula": "Mg3N2", "space_group": "Ia-3", "share_of_atoms": 0.667, "formation_energy_eV_per_atom": -0.922, "structure_is_from": "the Materials Project"}, {"formula": "Co", "share_of_atoms": 0.2}, {"formula": "N2", "space_group": "Pa-3", "share_of_atoms": 0.133, "formation_energy_eV_per_atom": -0.016, "structure_is_from": "the Materials Project"}], "energy_above_that_mixture_meV_per_atom": 59}, "structure": {"cell": {"a": 10.146, "b": 4.225, "c": 6.32, "beta": 119.68}, "sites": [["Mg", "4i", 0.0335, 0, 0.2444], ["Mg", "4i", 0.3275, 0, 0.9247], ["Co", "4i", 0.3648, 0, 0.3866], ["N", "4i", 0.1821, 0, 0.1037], ["N", "4i", 0.4735, 0, 0.7142]], "relaxed_in": "r²SCAN", "before_relaxation": {"source": "a calculated one from the Materials Project", "space_group": "C2/m", "cell": {"a": 10.065, "b": 4.281, "c": 6.255, "beta": 119.09}, "sites": [["Mg", "4i", 0.0308, 0, 0.2474], ["Mg", "4i", 0.3211, 0, 0.9101], ["Co", "4i", 0.3732, 0, 0.3808], ["N", "4i", 0.1812, 0, 0.1055], ["N", "4i", 0.475, 0, 0.7129]]}}, "notes_on_the_results": {"notes": ["Through its 4 N, Mg1 shares edges with 5 Mg, and corners with 4 Mg (Mg–N–Mg 94 to 176°) and 6 Co. Through its 5 N, Mg2 shares edges with 7 Mg and 1 Co, and corners with 4 Mg (Mg–N–Mg 94 to 176°) and 5 Co. Through its 3 N, Co shares edges with 1 Mg and 1 Co, and corners with 11 Mg.", "The formation energy is relative to hcp Mg, ferromagnetic fcc Co (lower in r²SCAN than its usual form) and N₂ molecules.", "Another structure of this formula, one built by analogy with a form of Ca₂CoN₂, in space group Cmme, lies 25 meV per atom below the crystal. That structure has a formation energy of −0.583 eV per atom and 11.3 Å³ per atom, and is listed with 5 atoms in its primitive cell. On its own mesh of k-points, that structure's gap is 1.0 eV in r²SCAN (a full calculation may find another magnetic order, and a gap that differs by about 1 eV).", "Without a U, the gap in r²SCAN of a compound with moments on an open d shell can be several times too narrow."]}, "run_times": {"relaxation_and_ground_state": ["The learned potential PET-OMat, first guess at the structure, which DFT may not use (10 atoms): 12 s on 4 vCPUs (Intel Xeon).", "r²SCAN single point, 8 runs (10 atoms): from 8 s (180 k-points, light settings) to 24 s (180 k-points, spin-polarised, light settings) on 4 vCPUs (AMD EPYC), summing to 2.1 min.", "r²SCAN single point, 12 runs (spin-polarised): from 7 s (20 atoms, 98 k-points, light settings) to 13 s (20 atoms, 180 k-points) on 16 vCPUs (AMD EPYC), summing to 1.9 min.", "r²SCAN relaxation, 4 runs: from 10 s (20 atoms, 48 k-points, spin-polarised, 7 steps) to 23 s (10 atoms, 360 k-points, spin-polarised, 8 steps) on 16 vCPUs (AMD EPYC), summing to 53 s.", "r²SCAN single point with band energies, 2 runs (20 atoms, 180 k-points, spin-polarised): 12 s (bands at 40 k-points) and 18 s (bands at 99 k-points) on 16 vCPUs (AMD EPYC).", "Together these used 62 vCPU-minutes."]}}